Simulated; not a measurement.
{"formula": "LiCaBiF6", "space_group": "P-31c", "property": "refractive index and optical absorption", "method": {"name": "r²SCAN by independent particles, moved to HSE06's gap, without excitons, local fields, phonons or spin–orbit coupling", "program": "dft", "known_error": "In our tests on 54 crystals with direct gaps over 1.2 eV, it missed the refractive index measured below the gap by 3% on average, while Abbe numbers were about a quarter too high, and absorption near the edge was often only half the measured."}, "notes": ["If p, d or f levels of Bi form a band edge, spin–orbit coupling mixes them, which can shrink the spread between polarisations.", "The onsets share the error of HSE06's gap. In our tests on 56 compounds of Tl, Pb or Bi, HSE06 without spin–orbit coupling missed the measured gap by 0.5 eV on average, and was usually too wide.", "The remaining notes are on the crystal's structure and ground state.", "Without spin–orbit coupling, the gap in r²SCAN of a compound of Pb, Bi or Po can be far wider than the real one, as it is in PbTe and Bi₂Te₃.", "With spin–orbit coupling a gap in r²SCAN is usually too narrow, so it needn't be nearer the real one than the gap without."], "caution": "Some of these results are doubtful; see the notes after them.", "values": {"refractive_index_at_long_wavelengths": 1.58, "electronic_permittivity": 2.5, "refractive_index_at_589_nm": 1.6, "birefringence_at_long_wavelengths": 0.006, "birefringence_at_589_nm": 0.006, "abbe_number": 47, "onset_of_direct_absorption_at_1_per_μm_eV": 6.64, "onset_above_band_gap_eV": 0.02, "onset_of_direct_absorption_at_10_per_μm_eV": 6.86, "direct_absorption_at_589_nm_per_μm": 0, "efficiency_of_an_ideal_solar_cell_0.5_μm_thick_by_direct_absorption_percent": 0.0}, "structure": {"cell": {"a": 5.468, "c": 9.953}, "sites": [["Li", "2c", "1/3", "2/3", 0.25], ["Ca", "2d", "2/3", "1/3", 0.25], ["Bi", "2b", 0, 0, 0], ["F", "12i", 0.0262, 0.3518, 0.1336]], "relaxed_in": "r²SCAN", "starting_structure": "a calculated one from the Alexandria database"}, "ground_state": {"method": "r²SCAN", "program": "dft", "energy_above_hull_meV_per_atom": 79, "magnetic_order": "none"}, "notes_on_the_results": {"notes": ["Every transition is moved up by 0.94 eV, which makes the least direct gap 6.62 eV, as in HSE06. That is also its band gap.", "The transition across r²SCAN's least direct gap, at Γ, is allowed: its Kane energy 2|p|²/m is 1.93 eV, as a mean over polarisations (0.00 across c and 5.8 along c).", "Some polarisation reaches 1 per μm at 6.62 eV, and at 6.82 eV all of them do, a spread of 0.20 eV. By axis, it is first reached at 6.82 eV across c and 6.62 eV along c.", "Up to 14 eV, the mean ε₂, smoothed by 0.1 eV, has peaks of 4.4 at 7.7 eV, 3.6 at 9.6 eV, 0.99 at 11.7 eV and 1.0 at 12.3 eV.", "Spin–orbit coupling, which is left out, narrows the least direct gap by 1.01 eV, and may move the onsets by as much."]}, "run_times": {"this_property": ["HSE06 single point with band energies (18 atoms, 32 k-points, bands at 1 k-point): 20 s on 16 vCPUs (Intel Xeon).", "r²SCAN single point with independent-particle optics (18 atoms, 75 k-points, 139 bands, k·p interpolation between the k-points): 62 s on 4 vCPUs (Intel Xeon).", "r²SCAN single point with independent-particle optics (18 atoms, 75 k-points, 1 k-point for the optics, 48 empty bands): 21 s on 4 vCPUs (Intel Xeon).", "Together these used 11 vCPU-minutes."]}}